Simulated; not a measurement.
{"property": "charge levels of a point defect", "host": "diamond", "formula": "C", "space_group": "Fd-3m", "defect": "As on a site of C", "symbol": "As_C", "method": "The defects' values and the gaps are calculated by DFT, and not measured. The main ones are the hybrid HSE06's, with r²SCAN's beside them where those were obtained. The program is the DFT code, a plane-wave PAW code, at 420 eV, with one mean-value k-point in each supercell. In every functional the cell is held at r²SCAN's lattice, and the host's sites and the distances between them are r²SCAN's. At each charge r²SCAN relaxed many starts in the small cell (sites, bonds made or broken, spins and random moves), and the best of those in the main cell. HSE06 then relaxed the best few at the charges that might be stable, with further starts where a carrier might settle on one atom. In the main cell the lowest states' energies add r²SCAN's change from that k-point to a 2×2×2 mesh. Charged cells have Kumagai and Oba's correction (Phys. Rev. B 89, 195205), by our own code, with the static permittivity. Band edges are the perfect crystal's in the same functional, a hybrid's from a coarse mesh plus r²SCAN's change to a fine one, and they aren't shifted to the measured gap. As a check of the size, r²SCAN's lowest structures were relaxed again in the large cell. There is no spin–orbit coupling, dispersion term or vibrational energy. Each run's spin is collinear and fixed. Open shells with no net spin were tried only on dangling bonds in a covalent crystal, or where some moments had turned over by themselves. Holes on separate anions were mostly tried only with parallel spins, so their net spin is undecided.", "known_error": "Against 60 measured levels of pairs, most of them in Si and none a deep one in an oxide, this method's HSE06 missed by 0.09 eV on average and by at most 0.42, so close levels or spins may be in the wrong order, and 14 of the 60 came out metastable or at or beyond a band's edge. Against 18 measured binding energies HSE06 missed by 0.21 eV on average and by at most 0.74, nearly always binding too strongly. Other functionals' values weren't checked against measurements. Levels in wide-gap oxides and nitrides are probably less sure, since they move with the share of exact exchange. The large cell moved about 95% of r²SCAN's levels and bindings by 0.09 eV or less, though it tends to move a layered host's further. Searching 61 defects again, with three times the random moves, found a lower state in HSE06 for 5 of them, by 0.2 to 0.5 eV, and at 7 of 183 stable charges.", "definitions": "Each charge has the lowest sites, shape and spin that were found for it, so a level may join states on unlike sites. Levels are thermodynamic. Stable charges, structures and unlabelled values are HSE06's. A level at or just beyond an edge is of a localised state, and may lie inside the real gap, above all where HSE06's is too narrow. Another functional's values are for the same charges, from its own valence band, and may lie outside its own gap. They're left out where no such state was obtained in it, or its lowest isn't counted. A state isn't counted if a carrier has over 30% of its weight spread on the far half of the atoms, so shallow, hydrogen-like levels are missing, and such a donor or acceptor shows as charged across the gap. Nor is one in which the host breaks down at an extreme charge, by joining its anions with more holes than the parts bring or by further atoms leaving their sites, though most that have a milder charge's shape do count, as do most pairs with v_O at +2. Such states weren't searched in full. A state's energy is its cell's less the perfect cell's, with its electrons exchanged at the valence band's top and no reservoir for its atoms. Its nearest atoms are in Å from its middle. An atom's moment is the spin in its share of the cell, which can be a neighbour's dangling bond's. A small v is a vacancy.", "notes_with_values_in_HSE06_unless_they_name_another_method": [], "band_gap_eV": {"HSE06": 5.3, "r2SCAN": 4.36}, "stable_charges_in_HSE06": [1, 0], "charge_transition_levels": [{"transition": "(+1/0)", "above_valence_band_eV": {"HSE06": 5.09, "r2SCAN": 4.33, "r2SCAN_in_the_large_cell": 4.23}, "below_conduction_band_in_HSE06_eV": 0.21}], "states": [{"method": "HSE06, with r²SCAN's change to the finer mesh in its energy", "charge": 1, "stable_for_fermi_levels_eV": [0.0, 5.09], "net_spin_μB": 0, "structure": "One As lies on a 4-fold site of C, with 4 C at 1.77 Å.", "energy_eV": {"HSE06": -4600.668}, "of_which_Kumagai_Oba_correction_eV": 0.485, "nearest_atoms": ["As 0.00 0.00 0.00", "C -1.02 1.02 -1.02", "C 1.02 1.02 1.02", "C -1.02 -1.02 1.02", "C 1.02 -1.02 -1.02"]}, {"method": "HSE06, with r²SCAN's change to the finer mesh in its energy", "charge": 0, "stable_for_fermi_levels_eV": [5.09, 5.3], "net_spin_μB": 1, "structure": "One As lies on a 4-fold site of C, with 4 C at 1.77 to 1.80 Å. Its largest moments, in μB, are 0.13 on As.", "energy_eV": {"HSE06": -4595.574}, "of_which_Kumagai_Oba_correction_eV": 0, "nearest_atoms": ["As 0.00 0.00 0.00", "C 1.09 0.98 0.98", "C -0.98 -1.09 0.99", "C -0.98 0.99 -1.09", "C 1.04 -1.04 -1.04"]}, {"method": "HSE06, with r²SCAN's change to the finer mesh in its energy", "charge": -1, "stable_for_fermi_levels_eV": null, "net_spin_μB": 0, "structure": "One As lies on a 4-fold site of C, with 4 C at 1.78 to 1.82 Å.", "energy_eV": {"HSE06": -4589.853}, "of_which_Kumagai_Oba_correction_eV": 0.045}], "search": {"charges_tried": [-3, -2, -1, 0, 1, 2, 3], "r2SCAN_relaxations_in_the_small_cell": 297, "r2SCAN_relaxations_in_the_main_cell": 7, "HSE06_relaxations": 3}, "host_crystal": {"lattice": "relaxed in r²SCAN", "primitive_cell_Å": ["0.0000 1.7800 -1.7800", "-1.7800 -1.7800 0.0000", "0.0000 1.7800 1.7800"], "atoms_Å": ["C -1.3350 0.4450 -1.3350", "C -0.4450 1.3350 1.3350"], "static_permittivity_in_r2SCAN_xx_yy_zz": [5.8, 5.8, 5.8], "supercells": {"small": {"atoms": 96, "nearest_image_Å": 8.7}, "main": {"atoms": 216, "nearest_image_Å": 10.7, "matrix": [[-3, 0, 3], [-3, 0, -3], [-3, -6, -3]], "k_point": [0.23, -0.23, -0.25]}, "large": {"atoms": 512, "nearest_image_Å": 14.2}}}, "run_times": ["search of many r²SCAN relaxations, four at a time, in the small cell, 7 runs (96 atoms): 209 to 535 s each on 16 vCPUs (AMD EPYC).", "r²SCAN relaxation, in the main cell, 8 runs: 29 to 143 s each on 8 vCPUs (AMD EPYC).", "HSE06 band edges, in the primitive cell (2 atoms): 8 s on 32 vCPUs (AMD EPYC).", "r²SCAN band edges, in the primitive cell, 2 runs (2 atoms): 6 to 27 s each on 32 vCPUs (AMD EPYC).", "HSE06 relaxation, in the main cell, 4 runs: 4 to 10 s each on one H100.", "r²SCAN single point, in the main cell on 2×2×2 k-points, 7 runs: 36 to 114 s each on 16 vCPUs (AMD EPYC).", "r²SCAN single point, in the main cell, 3 runs: 21 to 68 s each on 8 vCPUs (AMD EPYC).", "r²SCAN relaxation, in the large cell: 44 s on 32 vCPUs (AMD EPYC).", "r²SCAN relaxation, in the large cell, 3 runs: 5 to 9 s each on one H100."]}